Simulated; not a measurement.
{"material": "amorphous Pr₀.₇Be₀.₃O₁.₃₅ on InGaAs₂", "family": "amorphous insulators on silicon, germanium and other cubic channels", "design": {"channel": "InGaAs2", "host": "Pr", "guest": "Be", "share": 0.3, "nitrogen": 0}, "what": "one cell of amorphous Pr₀.₇Be₀.₃O₁.₃₅", "formula": "Be13Pr30O58", "method": "Quenched from the melt with the learned potential PET-MAD, which also gave the vibrations, and relaxed with its cell in r²SCAN (our DFT code). The gap with vibrations is from one snapshot, so its difference from the gap at rest is noisy. A gap is at Γ. It passes over one filled level for every 20 anions, and up to as many empty ones that are spread over fewer than ten atoms. The optical permittivity is from r²SCAN in VASP.", "check_against_measurements": {"summary": "This method failed its check, against internal photoemission from one group on 12 channels and photoemission from seven groups on silicon. Between channels, a change in the insulator's conduction edge over the channel's valence edge was 0.68 eV off (root mean square), where 0.5 was allowed and predicting no change gives 0.70. A change of insulator was 0.69 eV off for electrons, against 0.64, and 0.87 for holes, against 0.92. Without silica, both were about twice as far off as predicting no change. Against internal photoemission, the conduction edges of insulators other than silica lay 0.5 eV too low on silicon, on average, and 0.5 eV too high on germanium. Barriers for holes were 0.7 eV too high on average, and Al₂O₃'s and HfO₂'s on silicon 0.9 to 2.3 eV too high. Nine of the alloy channels weren't compared, SiGe among them. The channel's gap, which the barrier for electrons subtracts, is unchecked, as are the density, the permittivity and the bonds.", "properties": {}}, "known_limit": "Where our DFT code holds a lanthanide's 4f shell in the core, it uses pslibrary's PAW files with an added f projector. That projector was set by agreement with VASP, so a repeat in VASP isn't wholly independent.", "caveats": ["The learned potential treated Pr as La. DFT has Pr with its 4f shell in the core, so the edges leave out any 4f levels.", "By our own rule, a cell is partly crystallised if its cations' strongest Bragg peak is over half a perfect crystal's. Glassy ones have 0.15 to 0.4 of it, and some lie between.", "The hybrid's gaps of these glasses can miss those of real films by about 2 eV either way. Silica's is 9.9 eV against a measured 8.9 (Afanas'ev and Stesmans, 2000)."], "quench_ps": 13.8, "partly_crystallised": false, "density_g_cm3": 5.979, "optical_permittivity_zz": 3.998, "gap_ev": {"r2scan": 3.837, "hse06": 4.809, "dielectric_dependent_pbe0": 5.55, "dielectric_dependent_pbe0_with_vibrations": 5.414}, "cations": {"Be": {"anions_around": 3.538, "median_bond_angstrom": 1.596}, "Pr": {"anions_around": 6.7, "median_bond_angstrom": 2.445}}, "largest_force_left_ev_angstrom": 0.028, "structure_from_learned_potential": {"lattice_angstrom": [[11.454, 0.0, 0.0], [0.0, 11.454, 0.0], [0.0, 0.0, 11.454]], "sites_fractional": [["O", 0.302, 0.0813, 0.3164], ["Be", 0.6742, 0.1991, 0.671], ["Pr", 0.8499, 0.3431, 0.4744], ["Be", 0.1715, 0.5058, 0.7156], ["O", 0.0483, 0.5542, 0.7409], ["O", 0.261, 0.4965, 0.8133], ["Pr", 0.051, 0.5492, 0.3203], ["Be", 0.782, 0.802, 0.6252], ["Be", 0.6457, 0.9094, 0.6943], ["Pr", 0.8389, 0.8741, 0.8675], ["O", 0.9516, 0.5312, 0.518], ["O", 0.9928, 0.0034, 0.8262], ["Pr", 0.9587, 0.8234, 0.1667], ["Pr", 0.9661, 0.3198, 0.0752], ["O", 0.3045, 0.2982, 0.4526], ["O", 0.6378, 0.7848, 0.6184], ["O", 0.8514, 0.1725, 0.3532], ["O", 0.894, 0.6853, 0.2926], ["Pr", 0.5948, 0.318, 0.3013], ["O", 0.6594, 0.5761, 0.9076], ["Pr", 0.4263, 0.134, 0.5178], ["Be", 0.8156, 0.7796, 0.3643], ["O", 0.464, 0.6841, 0.4797], ["O", 0.5369, 0.4256, 0.4718], ["O", 0.8859, 0.9791, 0.0528], ["Pr", 0.8978, 0.1971, 0.7866], ["O", 0.6881, 0.1789, 0.8062], ["Pr", 0.7569, 0.0724, 0.1865], ["O", 0.4149, 0.432, 0.6599], ["Pr", 0.4146, 0.7889, 0.6605], ["O", 0.562, 0.1132, 0.3689], ["O", 0.6909, 0.7605, 0.0963], ["Pr", 0.3802, 0.4533, 0.0917], ["O", 0.0297, 0.3355, 0.3563], ["Pr", 0.6554, 0.6006, 0.5014], ["O", 0.6318, 0.8893, 0.841], ["O", 0.146, 0.7189, 0.3985], ["Pr", 0.1733, 0.6772, 0.8993], ["O", 0.5812, 0.455, 0.143], ["Pr", 0.7418, 0.5735, 0.1768], ["O", 0.3427, 0.6481, 0.0278], ["Pr", 0.8436, 0.5449, 0.8115], ["Pr", 0.8775, 0.0137, 0.4992], ["O", 0.1676, 0.4665, 0.5873], ["Pr", 0.1793, 0.9453, 0.4009], ["O", 0.2064, 0.7572, 0.7083], ["Be", 0.9894, 0.1893, 0.3253], ["O", 0.8387, 0.9136, 0.3104], ["O", 0.5596, 0.2498, 0.6258], ["Be", 0.3157, 0.9241, 0.9629], ["O", 0.1388, 0.8999, 0.2023], ["O", 0.6694, 0.5092, 0.6869], ["Pr", 0.6464, 0.3156, 0.9738], ["O", 0.3865, 0.8892, 0.8434], ["O", 0.4691, 0.6165, 0.7859], ["O", 0.9452, 0.6815, 0.9627], ["O", 0.0359, 0.1635, 0.1941], ["O", 0.6759, 0.7394, 0.3291], ["O", 0.5942, 0.1147, 0.037], ["Be", 0.5224, 0.3776, 0.6027], ["O", 0.2576, 0.1468, 0.6898], ["O", 0.9358, 0.5097, 0.1289], ["O", 0.0597, 0.1188, 0.4292], ["O", 0.0579, 0.9265, 0.5752], ["O", 0.3034, 0.0745, 0.9659], ["Pr", 0.2242, 0.2644, 0.2639], ["Pr", 0.26, 0.2714, 0.8813], ["Pr", 0.0907, 0.0426, 0.0303], ["Pr", 0.5157, 0.0626, 0.8472], ["O", 0.7649, 0.2724, 0.136], ["Be", 0.5963, 0.5619, 0.7881], ["Pr", 0.3435, 0.5089, 0.4701], ["O", 0.4425, 0.3305, 0.9332], ["Be", 0.9933, 0.6083, 0.0636], ["O", 0.3859, 0.8792, 0.0777], ["Be", 0.3879, 0.5083, 0.7621], ["O", 0.5882, 0.9249, 0.2317], ["O", 0.7404, 0.4678, 0.3528], ["Be", 0.0238, 0.4707, 0.6179], ["Pr", 0.0302, 0.7197, 0.5823], ["O", 0.9785, 0.3421, 0.6506], ["Pr", 0.5251, 0.749, 0.962], ["O", 0.2006, 0.3465, 0.0693], ["O", 0.1805, 0.874, 0.9452], ["O", 0.0598, 0.2149, 0.9195], ["O", 0.1029, 0.6603, 0.1219], ["O", 0.7814, 0.9392, 0.6722], ["O", 0.8593, 0.729, 0.7188], ["Pr", 0.2727, 0.7406, 0.1947], ["O", 0.2709, 0.5141, 0.2758], ["O", 0.791, 0.1879, 0.6014], ["O", 0.5413, 0.99, 0.6466], ["Pr", 0.5575, 0.889, 0.4309], ["Pr", 0.1446, 0.2551, 0.5593], ["Be", 0.6551, 0.8123, 0.2127], ["O", 0.4222, 0.2769, 0.2051], ["O", 0.8379, 0.7891, 0.4997], ["Pr", 0.172, 0.9623, 0.7447], ["O", 0.3607, 0.9237, 0.5032], ["O", 0.8457, 0.3566, 0.906], ["Pr", 0.4412, 0.0625, 0.1662]]}, "structure_after_r2scan": {"lattice_angstrom": [[11.351, 0.046, -0.04], [0.046, 11.567, 0.259], [-0.04, 0.259, 11.158]], "sites_fractional": [["O", 0.3069, 0.0879, 0.3175], ["Be", 0.6739, 0.1941, 0.666], ["Pr", 0.8627, 0.3355, 0.4614], ["Be", 0.1739, 0.5055, 0.723], ["O", 0.045, 0.5472, 0.7441], ["O", 0.2591, 0.4966, 0.8277], ["Pr", 0.0501, 0.5482, 0.3162], ["Be", 0.7842, 0.795, 0.6266], ["Be", 0.6425, 0.8996, 0.689], ["Pr", 0.8362, 0.8808, 0.8659], ["O", 0.9539, 0.5266, 0.5125], ["O", 0.9927, 0.0136, 0.8153], ["Pr", 0.9516, 0.8278, 0.1614], ["Pr", 0.9698, 0.3206, 0.0781], ["O", 0.3214, 0.2991, 0.4488], ["O", 0.6397, 0.7748, 0.6199], ["O", 0.8639, 0.1655, 0.3419], ["O", 0.8901, 0.6831, 0.2872], ["Pr", 0.5847, 0.3303, 0.2976], ["O", 0.6632, 0.576, 0.9397], ["Pr", 0.4286, 0.1189, 0.4998], ["Be", 0.8142, 0.7731, 0.3643], ["O", 0.4654, 0.6776, 0.4834], ["O", 0.5401, 0.4201, 0.4863], ["O", 0.8833, 0.9938, 0.0493], ["Pr", 0.8995, 0.2017, 0.7834], ["O", 0.6925, 0.1733, 0.8043], ["Pr", 0.7464, 0.0761, 0.19], ["O", 0.4076, 0.4213, 0.6718], ["Pr", 0.4126, 0.7745, 0.6676], ["O", 0.5697, 0.1223, 0.3494], ["O", 0.6989, 0.7734, 0.0943], ["Pr", 0.375, 0.4702, 0.0841], ["O", 0.0335, 0.337, 0.336], ["Pr", 0.659, 0.5873, 0.5111], ["O", 0.6272, 0.8869, 0.837], ["O", 0.1505, 0.7137, 0.3966], ["Pr", 0.1706, 0.6778, 0.9018], ["O", 0.5465, 0.5031, 0.1843], ["Pr", 0.7335, 0.5778, 0.1729], ["O", 0.3352, 0.6614, 0.0258], ["Pr", 0.8481, 0.5525, 0.8351], ["Pr", 0.8804, 0.0099, 0.4971], ["O", 0.1715, 0.4687, 0.5909], ["Pr", 0.1767, 0.95, 0.3958], ["O", 0.2071, 0.7533, 0.7072], ["Be", 0.0017, 0.1858, 0.3226], ["O", 0.8331, 0.9111, 0.31], ["O", 0.5449, 0.2291, 0.6357], ["Be", 0.3153, 0.9233, 0.9639], ["O", 0.1341, 0.9024, 0.2005], ["O", 0.6836, 0.5172, 0.7143], ["Pr", 0.6434, 0.3071, 0.9594], ["O", 0.3834, 0.8907, 0.8411], ["O", 0.4738, 0.6118, 0.8002], ["O", 0.9404, 0.7048, 0.9669], ["O", 0.0553, 0.1608, 0.1935], ["O", 0.675, 0.734, 0.3311], ["O", 0.5881, 0.116, 0.0219], ["Be", 0.5041, 0.3568, 0.6089], ["O", 0.2699, 0.1365, 0.6914], ["O", 0.9272, 0.511, 0.1092], ["O", 0.0694, 0.1274, 0.4415], ["O", 0.0562, 0.917, 0.5673], ["O", 0.3086, 0.0788, 0.9665], ["Pr", 0.2314, 0.2719, 0.2591], ["Pr", 0.2615, 0.2751, 0.8902], ["Pr", 0.0899, 0.0439, 0.0254], ["Pr", 0.5088, 0.0603, 0.8272], ["O", 0.7373, 0.2868, 0.145], ["Be", 0.6024, 0.564, 0.8131], ["Pr", 0.3471, 0.5091, 0.4723], ["O", 0.4474, 0.3811, 0.9075], ["Be", 0.9866, 0.6189, 0.0642], ["O", 0.3877, 0.8798, 0.0829], ["Be", 0.4009, 0.4785, 0.7958], ["O", 0.5898, 0.927, 0.2321], ["O", 0.7431, 0.4646, 0.3581], ["Be", 0.0248, 0.4657, 0.6188], ["Pr", 0.0308, 0.7115, 0.5796], ["O", 0.9867, 0.3344, 0.6449], ["Pr", 0.5236, 0.7544, 0.9702], ["O", 0.1925, 0.3589, 0.0644], ["O", 0.18, 0.8772, 0.9439], ["O", 0.0645, 0.2217, 0.918], ["O", 0.0976, 0.6621, 0.1244], ["O", 0.7767, 0.9338, 0.6633], ["O", 0.865, 0.7315, 0.7275], ["Pr", 0.2662, 0.742, 0.2008], ["O", 0.2639, 0.5097, 0.2757], ["O", 0.788, 0.1871, 0.5915], ["O", 0.5382, 0.9765, 0.6311], ["Pr", 0.5557, 0.8704, 0.4343], ["Pr", 0.1621, 0.2584, 0.5652], ["Be", 0.6607, 0.8175, 0.2141], ["O", 0.4233, 0.2792, 0.1734], ["O", 0.8411, 0.7792, 0.5007], ["Pr", 0.1726, 0.9577, 0.7377], ["O", 0.3559, 0.912, 0.4948], ["O", 0.8441, 0.3506, 0.9075], ["Pr", 0.4416, 0.0638, 0.1601]]}, "run_times": ["r²SCAN and HSE06 on the channel's crystal in our DFT code (8 atoms): 279 s on 16 vCPUs (AMD EPYC).", "melt, quench and vibrations of the glass with PET-MAD, 6 runs (101 atoms): 842 to 1,648 s each on 4 vCPUs (AMD EPYC, Intel Xeon).", "r²SCAN relaxation of the glass in our DFT code, 6 runs (101 atoms): 229 to 1,074 s each on 16 vCPUs (AMD EPYC, Intel Xeon).", "levels of the glass in our DFT code, once with HSE06 and twice with dielectric-dependent PBE0, 6 runs (101 atoms): 242 to 368 s each on 16 vCPUs (Intel Xeon).", "melt and quench of the insulator on the channel with PET-MAD, 10 runs (241 atoms): 451 to 1,499 s each on 16 vCPUs (AMD EPYC, Intel Xeon).", "r²SCAN relaxation of the stack in our DFT code, 10 runs (241 atoms): 397 to 1,358 s each on 16 vCPUs (AMD EPYC, Intel Xeon)."]}